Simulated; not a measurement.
{"formula": "NbBr4", "space_group": "C2/m", "property": "Seebeck coefficient against doping and temperature", "of": {"carriers": "electrons"}, "method": {"name": "Boltzmann equation at a constant relaxation time, on HSE06's bands with spin–orbit coupling, as our own script fitted them to its levels and r²SCAN's", "program": "The DFT code and BoltzTraP2 26.3.1", "known_error": "In our only tests with gaps over 1 eV in r²SCAN, on three oxides and TiCoSb, whose gaps reach 2.2 eV, it fell short of all 14 measured coefficients, typically by a third."}, "notes": ["BoltzTraP2 interpolated the bands from 140 k-points that symmetry leaves distinct, and misses further points near the edges by about 1 meV.", "Each mass is that of one parabolic band with as many electrons and the same conductivity or Seebeck coefficient.", "The values without an axis are for grains of all orientations side by side. In so low a symmetry the axes are the conductivity's principal ones, which are found anew at each doping and temperature.", "While one sign of carrier conducts, the coefficient depends on how the relaxation time changes with energy, and not on its length. The second set of values has scattering in proportion to the density of states, which in doped crystals missed measurements by more, nearly always falling short, and sometimes had the wrong sign.", "The highest power factor is sought among the dopings of 10¹⁷ to 10²¹ per cm³ that give the coefficient the carriers' own sign, and leave the Fermi level within 0.5 eV of the gap.", "Doping only moves the Fermi level in the static crystal's bands, which is crude at 10²¹ per cm³. Phonon drag and polarons are left out, and whether the crystal can be so doped or so heated isn't calculated."], "caution": "Some of these results are doubtful; see the notes after them.", "values": {"net_doping_per_cm3": [1e+18, 1e+19, 1e+20, 1e+21], "seebeck_coefficient_microvolt_per_K": {"300 K": [-589, -392, -204, -65], "600 K": [-680, -482, -287, -107], "900 K": [-720, -522, -325, -131]}, "seebeck_coefficient_with_scattering_by_density_of_states_microvolt_per_K": {"300 K": [-527, -330, -145, -21], "600 K": [-618, -420, -225, -59], "900 K": [-671, -473, -276, -95]}, "seebeck_coefficient_by_axis_microvolt_per_K": {"best conducting": {"300 K": [-590, -392, -206, -68], "600 K": [-684, -486, -290, -110], "900 K": [-723, -525, -327, -133]}, "second": {"300 K": [-582, -385, -197, -58], "600 K": [-670, -471, -276, -94], "900 K": [-708, -510, -312, -118]}, "third": {"300 K": [-602, -404, -212, -70], "600 K": [-691, -493, -297, -122], "900 K": [-734, -536, -338, -147]}}, "conductivity_over_relaxation_time_1e18_per_ohm_m_s": {"300 K": [0.014, 0.14, 1.3, 10], "600 K": [0.011, 0.11, 1.1, 8.4], "900 K": [0.0085, 0.084, 0.82, 6.7]}, "conductivity_over_relaxation_time_by_axis_1e18_per_ohm_m_s": {"best conducting": {"300 K": [0.02, 0.19, 1.9, 15], "600 K": [0.016, 0.16, 1.5, 12], "900 K": [0.012, 0.12, 1.2, 10]}, "second": {"300 K": [0.016, 0.15, 1.5, 10], "600 K": [0.011, 0.11, 1.1, 8.0], "900 K": [0.0083, 0.083, 0.81, 6.2]}, "third": {"300 K": [0.0069, 0.069, 0.68, 5.2], "600 K": [0.0059, 0.059, 0.57, 4.7], "900 K": [0.0048, 0.048, 0.47, 4.0]}}, "undoped_seebeck_coefficient_microvolt_per_K": {"900 K": -766}, "undoped_seebeck_coefficient_with_scattering_by_density_of_states_microvolt_per_K": {"900 K": -897}, "undoped_seebeck_coefficient_by_axis_microvolt_per_K": {"best conducting": {"900 K": -1035}, "second": {"900 K": -443}, "third": {"900 K": -832}}, "undoped_conductivity_over_relaxation_time_1e18_per_ohm_m_s": {"900 K": 0.00019}, "undoped_conductivity_over_relaxation_time_by_axis_1e18_per_ohm_m_s": {"best conducting": {"900 K": 0.00024}, "second": {"900 K": 0.00022}, "third": {"900 K": 0.00011}}, "undoped_carriers_of_each_sign_per_cm3": {"900 K": 2e+16}, "fermi_level_above_the_conduction_band_bottom_eV": {"300 K": [-0.11, -0.05, 0.02, 0.14], "600 K": [-0.29, -0.17, -0.05, 0.11], "900 K": [-0.49, -0.31, -0.13, 0.08]}, "conductivity_mass_in_electron_masses": {"300 K": [2.0, 2.0, 2.1, 2.8], "600 K": [2.6, 2.6, 2.6, 3.4], "900 K": [3.3, 3.3, 3.4, 4.2]}, "seebeck_mass_in_electron_masses": {"300 K": [2.1, 2.1, 2.1, 2.2], "600 K": [2.1, 2.1, 2.1, 2.0], "900 K": [1.9, 1.9, 1.9, 1.7]}, "highest_power_factor_over_relaxation_time_1e10_W_per_m_K2_s": {"300 K": 6.2, "600 K": 12, "900 K": 13}, "doping_at_that_power_factor_per_cm3": {"300 K": 3e+20, "600 K": 4e+20, "900 K": 5e+20}, "seebeck_coefficient_at_that_power_factor_microvolt_per_K": {"300 K": -135, "600 K": -173, "900 K": -188}, "gap_of_these_bands_eV": 1.75}, "structure": {"cell": {"a": 12.381, "b": 7.158, "c": 8.668, "beta": 131.66}, "sites": [["Nb", "4g", 0, 0.2161, 0], ["Br", "4i", 0.2196, 0, 0.1794], ["Br", "4i", 0.3091, 0, 0.8431], ["Br", "8j", 0.0329, 0.2449, 0.3129]], "relaxed_in": "r²SCAN+rVV10", "starting_structure": "a measured one from the Crystallography Open Database"}, "ground_state": {"method": "r²SCAN+rVV10", "program": "dft", "energy_above_hull_meV_per_atom": 0, "magnetic_order": "none"}, "notes_on_the_results": {"notes": ["The bands are r²SCAN's, corrected by a fit to HSE06's own levels at 50 k-points. Near the edges the fit misses a point that is left out of it by about 1 meV, on average.", "The bands have a gap of 1.75 eV, against a gap of 1.05 eV in r²SCAN with spin–orbit coupling.", "Within 0.3 eV of their bottom, the conduction bands have minima at Γ (one valley).", "The undoped values hang on the gap, and the coefficient above all on the assumption that electrons and holes have the same relaxation time. At 900 K they hold only for a perfect crystal, since a real one's defects can outnumber so few carriers. At 900 K the coefficient can be tens of μV/K off, since the sums count no state over 18 kT from the Fermi level. At 300 and 600 K the gap is too wide for the sums to give them.", "The remaining notes are on the crystal's structure and ground state.", "At its size, the gap in r²SCAN+rVV10 is typically 20 to 40% too narrow, by our tests, and can be under half the real one."]}, "run_times": {"this_property": ["r²SCAN single point, 2 runs (10 atoms): 5 s (32 k-points) and 11 s (135 k-points) on 4 vCPUs (AMD EPYC).", "r²SCAN single point with band energies (10 atoms, 32 k-points, bands at 76 k-points): 6 s on 16 vCPUs (AMD EPYC).", "r²SCAN single point with band energies (10 atoms, 32 k-points, bands at 27 k-points): 9 s on 4 vCPUs (AMD EPYC).", "r²SCAN+SOC single point with band energies, 5 runs (10 atoms, 32 k-points): from 7 s (bands at 7 k-points) to 28 s (bands at 119 k-points) on 16 vCPUs (AMD EPYC), summing to 69 s.", "Gaussian-process model of a hybrid's correction to the bands, 3 runs: 1 to 2 s each on 4 vCPUs (AMD EPYC), summing to 4 s.", "HSE06+SOC single point with band energies, 2 runs (10 atoms, 16 k-points, light settings): 72 s (bands at 19 k-points) and 1.7 min (bands at 24 k-points) on 16 vCPUs (AMD EPYC).", "BoltzTraP2, band interpolation and Boltzmann transport (10 atoms, 11 bands, 140 irreducible k-points): 6 s on 4 vCPUs (AMD EPYC).", "BoltzTraP2, band interpolation and search for valleys (10 atoms, 11 bands, 140 irreducible k-points): 3 s on 4 vCPUs (AMD EPYC).", "Together these used 69 vCPU-minutes."]}}